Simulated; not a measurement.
{"formula": "TiFePtZn", "space_group": "F-43m", "property": "Bader charges", "method": {"name": "r²SCAN, with Bader's analysis of the density", "program": "our DFT code", "known_error": "In our tests on over 100 crystals, our DFT code's and VASP's mean charges of an element differed by 0.01 e in the median, and by about 0.3 e at most, in perchlorates, where our DFT code's match a calculation with all the electrons."}, "notes": ["A Bader charge is not an oxidation state: in a salt it's usually smaller, and in an alloy it also counts how the atoms share the space.", "Our own script averages the atoms' charges, and gives any maximum of the density on a bond between two like atoms of a non-metal or metalloid to those atoms.", "Electrons between the atoms, as in an electride, count as an atom's unless the density has a maximum there.", "The values leave out spin–orbit coupling.", "The remaining notes are on the crystal's structure and ground state.", "r²SCAN puts the magnetic metals Cr, Fe and Co too low in energy beside many of their compounds, so one that has been made can seem unstable, most of all where that element is among its competing phases.", "r²SCAN can give a metal moments that are too large, or that the real one lacks, and can choose the wrong order."], "caution": "The crystal's structure or ground state is in some doubt; see the notes after the results.", "values": {"mean_charges_e": {"Ti": 1.45, "Fe": -0.02, "Pt": -1.63, "Zn": 0.2}, "mean_basin_volumes_Å3": {"Ti": 9.4, "Fe": 13.2, "Pt": 21.5, "Zn": 11.8}}, "structure": {"cell": {"a": 6.071}, "sites": [["Ti", "4a", 0, 0, 0], ["Fe", "4c", 0.25, 0.25, 0.25], ["Pt", "4d", 0.75, 0.75, 0.75], ["Zn", "4b", 0.5, 0.5, 0.5]], "relaxed_in": "r²SCAN", "starting_structure": "a calculated one from the Open Quantum Materials Database"}, "ground_state": {"method": "r²SCAN", "program": "our DFT code", "energy_above_hull_meV_per_atom": 101, "magnetic_order": "antiferromagnetic"}, "notes_on_the_results": {"notes": ["The remaining notes are on the crystal's structure and ground state.", "In its magnetic order, a distortion strains the crystal by up to 1.2%, which is averaged out in the structure that is given."]}, "run_times": {"this_property": ["Our DFT code, r²SCAN single point with Bader charges (8 atoms, 2,048 k-points, spin-polarised): 2.4 min on 16 vCPUs (Intel Xeon)."]}}